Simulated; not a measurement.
{"formula": "Sc2Ir5AlB2", "space_group": "P4/mbm", "property": "electric field gradients and quadrupole couplings", "method": {"name": "r²SCAN", "program": "dft", "known_error": "These runs use's own PAW data, which differ from the ground state's."}, "notes": ["The gradients are for atoms at rest. Vzz is the tensor's principal value of largest size. A coupling is the size of eQVzz/h, for the isotope's tabulated quadrupole moment Q (Stone, IAEA, INDC(NDS)-0833, 2021). A site's number counts its element's sites in the structure's order.", "Spin–orbit coupling is left out, which can move the gradients at and beside Ir. In our tests it moved some heavy elements' by next to nothing, and Bi's in Bi₂Se₃ by over half."], "caution": "Some of these results are doubtful; see the notes after them.", "structure": {"cell": {"a": 9.396, "c": 3.002}, "sites": [["Sc", "4g", 0.1766, 0.6766, 0], ["Ir", "2c", 0, 0.5, 0.5], ["Ir", "8j", 0.0697, 0.2158, 0.5], ["Al", "2a", 0, 0, 0], ["B", "4g", 0.3753, 0.8753, 0]], "relaxed_in": "r²SCAN", "starting_structure": "a calculated one from the Materials Project"}, "values": {"sites": {"Sc": {"Vzz_1e21_V_per_m2": -1.17, "asymmetry": 0.73, "isotope": "45Sc", "quadrupole_coupling_size_MHz": 6.2, "highest_NQR_line_MHz": 1.25}, "Ir1": {"Vzz_1e21_V_per_m2": 20.4, "asymmetry": 0.52, "Vzz_axis": "along c", "isotope": "191Ir", "quadrupole_coupling_size_MHz": 402, "highest_NQR_line_MHz": 210}, "Ir2": {"Vzz_1e21_V_per_m2": 8.0, "asymmetry": 0.86, "Vzz_axis": "along c", "isotope": "191Ir", "quadrupole_coupling_size_MHz": 158, "highest_NQR_line_MHz": 88.2}, "Al": {"Vzz_1e21_V_per_m2": 1.29, "asymmetry": 0.0, "isotope": "27Al", "quadrupole_coupling_size_MHz": 4.57, "highest_NQR_line_MHz": 1.37}, "B": {"Vzz_1e21_V_per_m2": 0.24, "asymmetry": 0.57, "isotope": "11B", "quadrupole_coupling_size_MHz": 0.238, "highest_NQR_line_MHz": 0.125}}}, "ground_state": {"method": "r²SCAN", "program": "dft", "energy_above_hull_meV_per_atom": 0, "magnetic_order": "none"}, "notes_on_the_results": {"notes": ["By Löwdin's projections in the DFT code, Ir1's d orbitals hold 7.88 electrons, and dxy + dx²−y² − (dxz + dyz)/2 − dz² is +0.10, with z along the axis of Vzz; Ir2's d orbitals hold 7.98 electrons, and dxy + dx²−y² − (dxz + dyz)/2 − dz² is +0.07, with z along the axis of Vzz. These counts move charge from anions to cations, so they compare only between sites with like neighbours, and to about 0.03 electron. A positive imbalance makes Vzz more positive, but uneven p orbitals, which aren't counted, often outweigh it.", "The gradient at Ir1 and Ir2 is less sure than the known error says.", "At Sc, Al and B, a coarser mesh of k-points may change the gradient by up to a quarter, or by 0.04 × 10²¹ V/m² where it is small.", "Where the asymmetry is near 1, Vzz's sign and axis say little.", "The remaining notes are on the crystal's structure and ground state.", "The ground state's bands, in r²SCAN, touch or overlap only slightly, and that functional can close a real gap."]}, "run_times": {"this_property": ["r²SCAN single point with electric field gradients (20 atoms, 700 k-points): 82 s on 4 vCPUs (Intel Xeon).", "r²SCAN single point with electric field gradients on a coarser k-mesh as a check (20 atoms, 324 k-points): 42 s on 4 vCPUs (Intel Xeon).", "r²SCAN single point (20 atoms, 324 k-points): 19 s on 16 vCPUs (AMD EPYC).", "Together these used 13 vCPU-minutes."]}}